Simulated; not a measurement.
{"formula": "Ca2LaAu2", "space_group": "Pmmn", "property": "Mössbauer parameters", "of": {"nucleus": "197Au"}, "method": {"name": "r²SCAN", "program": "dft", "known_error": "Those of linear gold(I) were 11 to 38% too small, and those of square-planar gold(III) up to 1.9 mm/s off, most of all where the measured one is near zero."}, "notes": ["Spin–orbit coupling is left out, which can move the gradients at and beside Au. In our tests it moved some heavy elements' by next to nothing, and Bi's in Bi₂Se₃ by over half.", "The line was fitted to shifts from −1.47 to +2.45 mm/s, so one outside that range may be further off."], "structure": {"origin_choice": 2, "cell": {"a": 5.092, "b": 5.206, "c": 11.003}, "sites": [["Ca", "2a", 0.25, 0.25, 0.0048], ["Ca", "2a", 0.25, 0.25, 0.3304], ["La", "2a", 0.25, 0.25, 0.6649], ["Au", "2b", 0.25, 0.75, 0.1634], ["Au", "2b", 0.25, 0.75, 0.5097]], "relaxed_in": "r²SCAN", "starting_structure": "a calculated one from the Alexandria database"}, "values": {"sites": {"Au1": {"isomer_shift_mm_per_s": null, "quadrupole_splitting_mm_per_s": 0.67, "Vzz_1e21_V_per_m2": 5.92, "asymmetry": 0.67, "Vzz_axis": "along a"}, "Au2": {"isomer_shift_mm_per_s": null, "quadrupole_splitting_mm_per_s": -0.79, "Vzz_1e21_V_per_m2": -7.03, "asymmetry": 0.64, "Vzz_axis": "along c"}}}, "ground_state": {"method": "r²SCAN", "program": "dft", "energy_above_hull_meV_per_atom": 64, "magnetic_order": "none"}, "notes_on_the_results": {"notes": ["The parameters are for atoms at rest. Velocities are for the γ ray of 77.3 keV. The splitting has the sign of eQVzz, for the ground level's tabulated quadrupole moment Q of +547 mb (Stone, IAEA, INDC(NDS)-0833, 2021). A site's number counts its element's sites in the structure's order.", "At Au1 the isomer shift comes out as +6.99 mm/s.", "At Au2 the isomer shift comes out as +7.04 mm/s.", "By Löwdin's projections in the DFT code, Au1's d orbitals hold 9.65 electrons, and dxy + dx²−y² − (dxz + dyz)/2 − dz² is +0.02, with z along the axis of Vzz; Au2's d orbitals hold 9.61 electrons, and dxy + dx²−y² − (dxz + dyz)/2 − dz² is +0.01, with z along the axis of Vzz. These counts move charge from anions to cations, so they compare only between sites with like neighbours, and to about 0.03 electron. A positive imbalance makes Vzz more positive, but uneven p orbitals, which aren't counted, often outweigh it.", "The isomer shift is against a source in Pt, from the density at the nucleus by a straight line that is fitted to the measured shifts of 12 sites. It misses those by nearly a fifth of their range, so the shift isn't given as a value."]}, "run_times": {"this_property": ["r²SCAN single point with electric field gradients (10 atoms, 1,280 k-points): 4.2 min on 4 vCPUs (Intel Xeon).", "r²SCAN single point with electric field gradients on a coarser k-mesh as a check (10 atoms, 648 k-points): 2.9 min on 4 vCPUs (Intel Xeon).", "r²SCAN single point (10 atoms, 294 k-points): 63 s on 4 vCPUs (Intel Xeon).", "Together these used 33 vCPU-minutes."]}}